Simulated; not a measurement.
{"formula": "BaSnNb2O8", "space_group": "C2/m", "property": "band gap under pressure", "method": {"name": "r²SCAN, from cells of slightly less and more volume with the shape and atoms relaxed, at 0 K", "program": "dft", "known_error": "In our tests of r²SCAN on nine mostly stiff crystals without moments, the gap's dE/d ln V was on average 1.0 eV from the measured one and its dE/dP 7 meV per GPa, though a soft crystal's error per GPa can be many times that."}, "notes": ["The slopes leave out spin–orbit coupling, which can change them.", "The remaining notes are on the crystal's structure and ground state.", "In a wide-gap oxide of Ti, V, Nb, Ta, Mo or W, the gap in r²SCAN is typically 0 to 15% below the measured edge of absorption, by our tests."], "caution": "Some of these results are doubtful; see the notes after them.", "structure": {"cell": {"a": 8.953, "b": 5.999, "c": 7.74, "beta": 92.52}, "sites": [["Ba", "2a", 0, 0, 0], ["Sn", "2c", 0, 0, 0.5], ["Nb", "4i", 0.3717, 0, 0.7093], ["O", "4i", 0.2243, 0, 0.5373], ["O", "4i", 0.2998, 0, 0.9209], ["O", "8j", -0.0141, 0.2365, 0.6925]], "relaxed_in": "r²SCAN", "starting_structure": "a calculated one from the Open Quantum Materials Database"}, "values": {"gap_slope_with_pressure_meV_per_GPa": 9.9, "gap_slope_with_log_volume_eV": -0.3, "least_direct_gap_slope_with_log_volume_eV": null, "hydrostatic_bulk_modulus_GPa": 30.2}, "ground_state": {"method": "r²SCAN", "program": "dft", "energy_above_hull_meV_per_atom": 124, "band_gap_eV": 4.73, "band_gap_with_spin_orbit_eV": 4.73, "magnetic_order": "none"}, "notes_on_the_results": {"notes": ["With 2% less and more volume (steps of 0.02 in ln V), and the shape and atoms relaxed, the pressure changes by +0.59 and −0.61 GPa, which is a bulk modulus of 30.2 GPa. Each 1% of volume changes a by 0.78%, b by 0.00% and c by 0.19%, and the angles too.", "The r²SCAN gap changes by +4 meV when squeezed and by −8 meV when stretched, so dE/d ln V is −0.30 eV and dE/dP is 9.9 meV per GPa. The two sides differ, so that slope is rough.", "The least direct gap changes by 0 meV when squeezed and by −11 meV when stretched. Those make no single slope. The squeezed side alone gives a dE/d ln V of 0.01 eV and the stretched side −0.54, and neither counts as a result.", "A slope of under 1 eV in the volume is within the method's error, so even its sign is unsure."]}, "run_times": {"this_property": ["r²SCAN relaxation in a fixed cell, 9 runs (12 atoms, 192 k-points): from 9 s (5 steps) to 27 s (6 steps) on 16 vCPUs, summing to 2.8 min.", "r²SCAN single point with band energies, 3 runs (12 atoms, 48 k-points): from 27 s to 28 s (both of those: bands at 51 k-points) on 4 vCPUs (Intel Xeon), summing to 82 s.", "Together these used 51 vCPU-minutes."]}}